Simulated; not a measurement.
{"formula": "K2Pb2USe6", "space_group": "C2/m", "property": "relaxed structure and formation energy", "method": {"name": "r²SCAN+rVV10", "program": "dft", "known_error": "On compounds of Pa to Cm in our tests, with or without rVV10, it missed over 50 measured formation enthalpies by 0.07 to 0.08 eV per atom and 147 volumes by 2.2% on average. Its competing phases and elements may have used any of our builds. Put on one zero, their energies agreed within 0.13 meV per atom in nine of ten, but about one magnetic run in fifty ended in another state."}, "notes": ["A learned potential took the relaxation's first steps, and DFT finished it. No distortion of lower symmetry was looked for, except any that an order of spins or orbitals brings, so the crystal may be unstable against one.", "The values with spin–orbit coupling rest on a further run, with no atom moved. All the others leave it out. With Pa to Cm we haven't tested the coupling's effect on the formation energy against measurement, and it can differ much between functionals and between programs.", "The hull is built from a list of measured and predicted phases of these elements, in the same method. Most of those were relaxed by a learned potential and then loosely by DFT, which in a few left the potential's cell as it was.", "In our tests the cohesive energies of Th to Cm missed by up to 1 eV per atom.", "Without spin–orbit coupling, which lowers free atoms of Tl, Pb, Bi and Po, the cohesive energy is too high.", "A label such as Se1 counts that element's sites, in the structure's order.", "The formation energy is relative to bcc K, fcc Pb, α-U and trigonal Se.", "Our list of phases has no other structure of this formula, so none was compared.", "Uranium has no stable isotope, so this crystal is radioactive.", "Without spin–orbit coupling, the gap in r²SCAN+rVV10 of a compound of Pb, Bi or Po can be far wider than the real one, as it is in PbTe and Bi₂Te₃.", "With spin–orbit coupling a gap in r²SCAN+rVV10 is usually too narrow, so it needn't be nearer the real one than the gap without."], "values": {"formation_energy_eV_per_atom": -1.092, "energy_above_hull_meV_per_atom": 57, "cohesive_energy_eV_per_atom": 3.84, "band_gap_eV": 0.85, "gap_is_direct": true, "least_direct_gap_eV": 0.85, "density_g_per_cm3": 5.63, "volume_Å3_per_atom": 32.31, "magnetic_order": "none", "formation_energy_with_spin_orbit_eV_per_atom": -1.071, "band_gap_with_spin_orbit_eV": 0.66, "least_direct_gap_with_spin_orbit_eV": 0.68, "dimensions_of_bonding": 3, "is_polar": false, "nearest_neighbours_Å": {"U–Se": 2.69, "Pb–Se": 3.01, "K–Se": 3.27}, "neighbours": {"K": "6 Se (2 at 3.27, 2 at 3.29 and 2 at 3.34 Å) [KSe₆ octahedron, angles 71 to 102°]", "Pb": "6 Se (2 at 3.01 and 4 at 3.06 Å) [PbSe₆ octahedron, angles 77 to 97°]", "U": "6 Se (2 at 2.69 and 4 at 2.71 Å) [USe₆ octahedron]", "Se1": "1 U at 2.69 Å, 2 Pb at 3.06 Å and 2 K at 3.27 Å", "Se2": "1 U at 2.71 Å, 2 Pb at 3.01 and 3.06 Å and 2 K at 3.29 and 3.34 Å"}, "lowest_mixture_of_other_formulas": [{"formula": "K3Pb2USe6", "space_group": "C2/m", "share_of_atoms": 0.654, "formation_energy_eV_per_atom": -1.266, "structure_is_from": "Alexandria"}, {"formula": "KU2Se6", "space_group": "Immm", "share_of_atoms": 0.164, "formation_energy_eV_per_atom": -1.362, "structure_is_from": "the Materials Project"}, {"formula": "PbSe", "space_group": "Fm-3m", "share_of_atoms": 0.145, "formation_energy_eV_per_atom": -0.669, "structure_is_from": "the Materials Project"}, {"formula": "Se", "share_of_atoms": 0.036}], "energy_above_that_mixture_meV_per_atom": 57}, "structure": {"cell": {"a": 7.486, "b": 12.681, "c": 7.935, "beta": 109.35}, "sites": [["K", "4g", 0, 0.1787, 0], ["Pb", "4h", 0, 0.3319, 0.5], ["U", "2c", 0, 0, 0.5], ["Se", "4i", 0.2203, 0, 0.2929], ["Se", "8j", 0.2249, 0.1499, 0.7097]], "relaxed_in": "r²SCAN+rVV10", "before_relaxation": {"source": "a calculated one from the Alexandria database", "space_group": "C2/m", "cell": {"a": 7.597, "b": 12.787, "c": 8.116, "beta": 108.94}, "sites": [["K", "4g", 0, 0.1769, 0], ["Pb", "4h", 0, 0.3313, 0.5], ["U", "2c", 0, 0, 0.5], ["Se", "4i", 0.2198, 0, 0.2972], ["Se", "8j", 0.2218, 0.1499, 0.7051]]}}, "notes_on_the_results": {"notes": ["Through its 6 Se, Pb shares edges with 3 Pb and 3 U. Through its 6 Se, U shares edges with 6 Pb. That count leaves out K.", "No moments survive from a start with parallel spins.", "The band gap is direct, at the zone-boundary point k = (0.5, 0.5, 0). The valence bands are as high at the zone-boundary point k = (0, 0, 0.5), to within 0.01 eV. Here k is in the reciprocal axes of the conventional cell.", "Spin–orbit coupling changes the gap by at most a third, and on average narrows the direct gaps by under a third of the least one, so the bands are taken not to be inverted by it."]}, "run_times": {"relaxation_and_ground_state": ["The learned potential PET-OMat, first guess at the structure, which DFT may not use (11 atoms): 7 s on 4 vCPUs (AMD EPYC).", "r²SCAN+rVV10 single point, 2 runs (11 atoms): 11 s (32 k-points) and 17 s (3×3×3 k-mesh, spin-polarised) on 4 vCPUs (AMD EPYC).", "r²SCAN+rVV10 single point, 2 runs (11 atoms): 10 s (5×5×5 k-mesh) and 21 s (192 k-points) on 16 vCPUs.", "r²SCAN+rVV10 relaxation (11 atoms, 63 k-points, 6 steps): 73 s on 16 vCPUs (AMD EPYC).", "r²SCAN+rVV10 single point with band energies, 2 runs (11 atoms, 84 k-points): 14 s (bands at 67 k-points) and 34 s (bands at 120 k-points) on 16 vCPUs (AMD EPYC).", "r²SCAN+rVV10+SOC single point with band energies, 2 runs (11 atoms, 32 k-points): 13 s (bands at 9 k-points) and 20 s (with a search for the band edges over many further k-points) on 16 vCPUs (AMD EPYC).", "Together these used 52 vCPU-minutes."]}}